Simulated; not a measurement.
{"formula": "Sr2CuO2(CO3)", "space_group": "I-42m", "property": "electric field gradients and quadrupole couplings", "method": {"name": "r²SCAN+U (U = 3 eV on Cu)", "program": "dft", "known_error": "In our tests on 74 crystals, none a known magnet or with a U, 83 quadrupole couplings lay typically 10% from the measured ones, but small ones can be far off, and in four salts with nearly degenerate d orbitals Fe's Mössbauer splittings were mostly 1.6 to 3 times too large."}, "notes": ["The gradients are for atoms at rest. Vzz is the tensor's principal value of largest size. A coupling is the size of eQVzz/h, for the isotope's tabulated quadrupole moment Q (Stone, IAEA, INDC(NDS)-0833, 2021). A site's number counts its element's sites in the structure's order.", "The gradients are those of the magnetic state, whose order, uneven filling of the orbitals or slight distortion can give a site a gradient or an asymmetry that the structure's symmetry forbids. Where it makes a site's atoms differ, the largest is given. An NQR line leaves out the hyperfine field of that order, which would split it.", "The remaining notes are on the crystal's structure and ground state.", "In our tests on ten oxides and oxychlorides of divalent Cu, the gap in r²SCAN with a U missed measured ones by 0.4 eV on average, and was from 1.0 too narrow to 0.4 too wide.", "r²SCAN+U can choose the wrong magnetic order, or give one to a crystal that really has none."], "caution": "Some of these results are doubtful; see the notes after them.", "structure": {"cell": {"a": 5.513, "c": 15.133}, "sites": [["Sr", "8h", 0, 0.5, 0.1125], ["Cu", "2a", 0, 0, 0], ["Cu", "2b", 0, 0, 0.5], ["C", "4e", 0, 0, 0.2461], ["O", "4e", 0, 0, 0.161], ["O", "8i", 0.1435, 0.1435, 0.288], ["O", "8i", 0.2478, 0.2478, 0.504]], "relaxed_in": "r²SCAN+U (U = 3 eV on Cu)", "starting_structure": "a calculated one from the Alexandria database"}, "values": {"sites": {"Sr": {"Vzz_1e21_V_per_m2": 2.88, "asymmetry": 0.73, "isotope": "87Sr", "quadrupole_coupling_size_MHz": 21.2, "highest_NQR_line_MHz": 3.38}, "Cu1": {"Vzz_1e21_V_per_m2": -10.5, "asymmetry": 0.0, "Vzz_axis": "along c", "isotope": "63Cu", "quadrupole_coupling_size_MHz": 55.9, "highest_NQR_line_MHz": 27.9}, "Cu2": {"Vzz_1e21_V_per_m2": -3.38, "asymmetry": 0.0, "Vzz_axis": "along c", "isotope": "63Cu", "quadrupole_coupling_size_MHz": 18.0, "highest_NQR_line_MHz": 8.99}, "C": {"Vzz_1e21_V_per_m2": 3.29, "asymmetry": 0.0}, "O1": {"Vzz_1e21_V_per_m2": 12.0, "asymmetry": 0.87, "isotope": "17O", "quadrupole_coupling_size_MHz": 7.46, "highest_NQR_line_MHz": 2.01}, "O2": {"Vzz_1e21_V_per_m2": -11.7, "asymmetry": 0.99, "isotope": "17O", "quadrupole_coupling_size_MHz": 7.24, "highest_NQR_line_MHz": 1.92}, "O3": {"Vzz_1e21_V_per_m2": 10.4, "asymmetry": 0.44, "isotope": "17O", "quadrupole_coupling_size_MHz": 6.41, "highest_NQR_line_MHz": 1.86}}}, "ground_state": {"method": "r²SCAN+U", "program": "dft", "energy_above_hull_meV_per_atom": 28, "magnetic_order": "ferrimagnetic"}, "notes_on_the_results": {"notes": ["By Löwdin's projections, Cu1's d orbitals hold 9.33 electrons, and dxy + dx²−y² − (dxz + dyz)/2 − dz² is −0.57, with z along the axis of Vzz; Cu2's d orbitals hold 9.34 electrons, and dxy + dx²−y² − (dxz + dyz)/2 − dz² is −0.52, with z along the axis of Vzz. These counts move charge from anions to cations, so they compare only between sites with like neighbours, and to about 0.03 electron. A positive imbalance makes Vzz more positive, but uneven p orbitals, which aren't counted, often outweigh it.", "Where the asymmetry is near 1, Vzz's sign and axis say little.", "The remaining notes are on the crystal's structure and ground state.", "Another structure of this formula, one from the Materials Project in space group I-4, lies 9 meV per atom below the crystal.", "Its opposed Cu moments are equal, as in an antiferromagnet, and it counts as ferrimagnetic only because no symmetry relates their sites.", "The electrons with a U may settle in several states, and this is the lowest that a search found in this cell."]}, "run_times": {"this_property": ["r²SCAN+U single point with electric field gradients (18 atoms, 200 k-points, spin-polarised): 32 s on 16 vCPUs (AMD EPYC).", "r²SCAN+U single point (18 atoms, 200 k-points, spin-polarised): 32 s on 16 vCPUs (AMD EPYC).", "Together these used 17 vCPU-minutes."]}}